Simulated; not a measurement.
{"formula": "ZrVO4", "space_group": "I4_1md", "property": "piezoelectric response", "method": {"name": "r²SCAN+U (U = 1 eV on V), from the Berry phases and stresses of strained cells, the Born charges and the vibrations at Γ, at 0 K", "program": "dft", "known_error": "In our tests of r²SCAN on three crystals like wurtzite, d₃₃ was 2 to 20% from the measured one, and a soft crystal's coefficients, or those whose electrons' and atoms' parts largely cancel, can be much further off; none of those tests was on a magnet."}, "notes": ["The remaining notes are on the crystal's structure and ground state.", "r²SCAN+U can choose the wrong magnetic order, or give one to a crystal that really has none.", "A U can give moments to a compound with one d electron that really has none, as it does the metal SrVO₃, and VO₂, whose ions really pair."], "structure": {"cell": {"a": 6.662, "c": 6.137}, "sites": [["Zr", "4a", 0, 0, 0], ["V", "4a", 0, 0, 0.4998], ["O", "8b", 0, 0.1919, 0.2729], ["O", "8b", 0, 0.1971, 0.7344]], "relaxed_in": "r²SCAN+U (U = 1 eV on V)", "starting_structure": "a calculated one from the Alexandria database"}, "values": {"largest_longitudinal_e_C_per_m2": null, "largest_longitudinal_d_pC_per_N": null, "largest_shear_d_pC_per_N": null, "size_of_hydrostatic_d_pC_per_N": null, "largest_longitudinal_g_mV_m_per_N": null, "largest_thickness_coupling_k2_percent": null, "largest_shear_thickness_coupling_k2_percent": null, "largest_clamped_film_e31f_C_per_m2": null, "largest_harvesting_figure_GPa": null, "e_C_per_m2": null, "d_pC_per_N": null}, "ground_state": {"method": "r²SCAN+U", "program": "dft", "energy_above_hull_meV_per_atom": 104, "magnetic_order": "ferromagnetic"}, "notes_on_the_results": {"notes": ["No reliable coefficients were found. A vibration at Γ is imaginary, at 237i cm⁻¹, so in r²SCAN+U the crystal would distort, unless zero-point motion or heat holds it. The response to a strain is given only at a minimum. That vibration's kinetic energy is 57% O and 36% V. Moving the atoms along the vibration at 237i cm⁻¹ would lower the space group to Cc or Cm, or further, depending on how its components are combined.", "The remaining notes are on the crystal's structure and ground state.", "Another structure of this formula, one from Alexandria in space group P2/c, lies 98 meV per atom below the crystal."]}, "run_times": {"this_property": ["r²SCAN+U finite-difference Γ-point phonons with their ground state (12 atoms, 256 k-points, spin-polarised): 7.5 min on 16 vCPUs (Intel Xeon).", "r²SCAN+U single point with Berry-phase polarisation (12 atoms, 7×7×7 k-mesh, spin-polarised): 28 s on 4 vCPUs (Intel Xeon).", "r²SCAN+U single point with Berry-phase polarisation, 14 runs (12 atoms, 7×7×7 k-mesh, spin-polarised): 11 to 68 s each on 16 vCPUs (Intel Xeon), summing to 9.0 min.", "HSE06 single point (12 atoms, 4×4×4 k-mesh, spin-polarised): 2.2 min on 16 vCPUs (Intel Xeon).", "HSE06 DFPT permittivity and Born charges with their ground state (12 atoms, 4×4×4 k-mesh, further k-points of its own for the field's response, spin-polarised): 3.5 min on 32 vCPUs (Intel Xeon).", "Together these used 6.9 vCPU-hours."]}}